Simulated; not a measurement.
{"formula": "FrSbF6", "space_group": "R-3", "property": "refractive index and optical absorption", "method": {"name": "r²SCAN by independent particles, moved to HSE06's gap, without excitons, local fields, phonons or spin–orbit coupling", "program": "dft", "known_error": "In our tests on 54 crystals with direct gaps over 1.2 eV, it missed the refractive index measured below the gap by 3% on average, while Abbe numbers were about a quarter too high, and absorption near the edge was often only half the measured."}, "notes": ["If p, d or f levels of Sb form a band edge, spin–orbit coupling mixes them, which can brighten a weak or forbidden transition, though not one that parity forbids, and can shrink the spread between polarisations.", "The onsets rest on HSE06's gap, which is too narrow in such halides, and leave out excitons, which lower a real edge and so take back part of that error. In our tests on five, that gap lay from 1.5 eV under the measured edge of absorption to 0.3 above it.", "The remaining notes are on the crystal's structure and ground state.", "Nearly all the compounds of Fr from which the hull is built are copies of like elements' compounds, so a missing competing phase is likelier than usual.", "The gap of a halide in r²SCAN is typically 25 to 35% too narrow, by our tests.", "With spin–orbit coupling a gap in r²SCAN is usually too narrow, so it needn't be nearer the real one than the gap without."], "caution": "Some of these results are doubtful; see the notes after them.", "structure": {"cell": {"a": 7.986, "c": 8.267}, "sites": [["Fr", "3a", 0, 0, 0], ["Sb", "3b", 0, 0, 0.5], ["F", "18f", 0.0484, 0.2121, 0.6344]], "relaxed_in": "r²SCAN", "starting_structure": "a guess, made by putting other elements into another crystal's structure, with its cell estimated from like compounds, by learned potentials and a fit to DFT's volumes"}, "values": {"refractive_index_at_long_wavelengths": 1.45, "electronic_permittivity": 2.11, "refractive_index_at_589_nm": 1.46, "refractive_index_at_589_nm_by_polarisation": {"across c": 1.46, "along c": 1.47}, "birefringence_at_long_wavelengths": 0.008, "birefringence_at_589_nm": 0.008, "abbe_number": 87, "onset_of_direct_absorption_at_1_per_μm_eV": 8.02, "onset_above_band_gap_eV": 0.41, "onset_of_direct_absorption_at_10_per_μm_eV": 8.37, "direct_absorption_at_589_nm_per_μm": 0, "efficiency_of_an_ideal_solar_cell_0.5_μm_thick_by_direct_absorption_percent": 0.0}, "ground_state": {"method": "r²SCAN", "program": "dft", "energy_above_hull_meV_per_atom": 0, "magnetic_order": "none"}, "notes_on_the_results": {"notes": ["Every transition is moved up by 1.47 eV, which makes the least direct gap 7.86 eV, as in HSE06. The band gap in HSE06 is 7.60 eV, and without phonons nothing is absorbed between the two.", "The transition across r²SCAN's least direct gap, at Γ, is forbidden or nearly so: its Kane energy 2|p|²/m is under 0.01 eV. The first transition at that point whose mean Kane energy is 1 eV or more lies 0.23 eV higher.", "Some polarisation reaches 1 per μm at 8.00 eV, and at 8.26 eV all of them do, a spread of 0.26 eV. By axis, it is first reached at 8.00 eV across c and 8.26 eV along c.", "Up to 15 eV, the mean ε₂, smoothed by 0.1 eV, has peaks of 2.0 at 9.1 eV, 0.23 at 10.6 eV and 2.7 at 11.9 eV.", "Spin–orbit coupling, which is left out, narrows the least direct gap by 0.83 eV, and may move the onsets by as much."]}, "run_times": {"this_property": ["HSE06 single point with band energies (8 atoms, 54 k-points, bands at 2 k-points): 11 s on 16 vCPUs (AMD EPYC).", "r²SCAN single point with independent-particle optics, 2 runs (8 atoms, 128 k-points): 15 s (1 k-point for the optics, 21 empty bands) and 3.4 min (33 empty bands, k·p interpolation between the k-points) on 4 vCPUs.", "Together these used 17 vCPU-minutes."]}}